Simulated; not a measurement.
{"formula": "SrSc2F8", "space_group": "C2/m", "property": "point defect", "of": {"defect": "interstitial Sc"}, "method": {"name": "r²SCAN supercell at one k-point, searched from several starting structures in PBEsol, relaxed in VASP, given its energies by single points in our DFT code, corrected for its size, and set against HSE06's band edges", "program": "VASP 6.6.1 for the supercells' structures, with our DFT code for their energies, our DFT code for the band edges and the permittivity, and pydefect 0.10.1 for the correction", "known_error": "This sort of defect wasn't checked systematically, but donors' levels deeper than 0.1 eV were 0.4 eV from measured ones on average, and anion vacancies' 0.6 eV; formation energies were 0.5 eV off for Schottky and Frenkel pairs, nearly all in halides, and a like calculation of neutral oxygen vacancies was 0.8 eV off. All those tests but the oxygen vacancies' had VASP's energies for the supercells, and not our DFT code's. The cells weren't relaxed again in our DFT code, which would usually change the energies only slightly. A capture's relaxation and emission peak are more sensitive to that."}, "notes": ["Charges from +3 to −1 were calculated, in a supercell of 66 atoms whose images lie 9.5 Å apart. There, at one mean-value k-point, away from Γ, VASP relaxed 15 defect structures with PBEsol, and then, with r²SCAN, the best at each charge that the defect held. A relaxation stops, often at its first step in the second functional, once it is predicted to gain under 4 meV more in the first or 8 meV in the second, and that gain is counted. One that runs out of steps may have up to 50 meV left. The size correction (after Kumagai and Oba) uses a static permittivity of 10.9 to 13.7 by axis.", "The remaining notes are on the crystal's structure and ground state.", "The gap of a halide in r²SCAN is typically 25 to 35% too narrow, by our tests."], "caution": "Some of these results are doubtful; see the notes after them.", "structure": {"cell": {"a": 6.547, "b": 9.784, "c": 4.026, "beta": 100.07}, "sites": [["Sr", "2a", 0, 0, 0], ["Sc", "4h", 0, 0.3237, 0.5], ["F", "4g", 0, 0.2593, 0], ["F", "4i", 0.3928, 0, 0.2216], ["F", "8j", 0.1894, 0.1388, 0.5674]], "relaxed_in": "r²SCAN", "starting_structure": "a calculated one from the Alexandria database"}, "values": {"host_band_gap_eV": 8.1, "stable_charges": [3, 2, 1, 0], "transition_levels": [{"charges": "+3/+2", "above_valence_band_eV": 6.08, "below_conduction_band_eV": 2.03}, {"charges": "+2/+1", "above_valence_band_eV": 6.99, "below_conduction_band_eV": 1.12}, {"charges": "+1/0", "above_valence_band_eV": 7.16, "below_conduction_band_eV": 0.95}], "formation_energy_with_fermi_level_at_valence_band_top_eV": {"+3": -16.14, "+2": -10.07, "+1": -3.08, "0": 4.08}, "formation_energy_with_fermi_level_in_mid_gap_eV": null, "growth_for_these_energies": {"favours_the_defect": "most", "chemical_potentials_from_elements_at_0_K_eV": {"Sc": 0.0}, "in_equilibrium_with": ["the phases into which the crystal would decompose, in its place", "elemental Sc"]}, "opposite_growth": {"chemical_potentials_from_elements_at_0_K_eV": {"Sc": -13.75}, "in_equilibrium_with": ["the phases into which the crystal would decompose, in its place", "F₂ gas at 1000 K and 1 bar", "solid ScF₃ from the Materials Project"], "adds_to_formation_energy_eV": 13.75}, "unpaired_electrons": {"+3": 0, "+2": 1, "+1": null, "0": null}}, "ground_state": {"method": "r²SCAN", "program": "our DFT code", "energy_above_hull_meV_per_atom": 13, "magnetic_order": "none"}, "notes_on_the_results": {"notes": ["Aligned by the mean electrostatic potential, HSE06's valence-band top lies 1.06 eV below r²SCAN's, and its conduction-band bottom 0.77 eV above r²SCAN's, whose gap is 6.28 eV with the supercell's settings. Unless it is said below, a deep level stays put while those edges move, so its depth changes by that edge's shift.", "The formation energies and levels are from single points in our DFT code with r²SCAN, at the same k-point, on the structures that VASP relaxed: the perfect cell's and the defect's at charges of +3, +2, +1, 0 and −1. The elements' energies are our DFT code's too, as the chemical potentials are. The structures, the spins, the orbitals that decide which states count and the relaxation that follows a capture are VASP's. So are r²SCAN's own gap and band edges above, and the energy by which the perfect crystal traps a carrier, which therefore compares only roughly with the energies here.", "At a charge of +3, it has 6 F at 1.95 to 2.16 Å, and one Sc atom has moved 1.6 Å away from it. At a charge of +2, with one unpaired electron and 94% of the atoms' spin on two Sc, it has 6 F at 1.99 to 2.20 Å, and one Sc atom has moved 1.3 Å away from it. At a charge of +1, with two unpaired electrons and 91% of the atoms' spin on three Sc, it has 6 F at 2.00 to 2.13 Å, and one Sc atom has moved 0.9 Å away from it. At a charge of 0, with one unpaired electron and 74% of the atoms' spin on three Sc, it has 7 F at 2.11 to 2.52 Å.", "These energies put the crystal 13 meV per atom above its competing phases of other formulas, which is within the functional's error, so it is taken as level with them, which narrows the chemical potentials' range or fixes them.", "Where Sc has a partly filled d or f shell, its levels are less sure, since r²SCAN misplaces such a shell. The spin isn't settled, since with no unpaired electrons the charge of +1 lies only about 0.13 eV higher than with two; and with three unpaired electrons the charge of 0 lies only about 0.12 eV higher than with one.", "With the Fermi level at the valence-band top, the formation energy is 13.45 eV at a charge of −1. By these runs that charge is never stable, and in a larger cell the defect may not keep it.", "F₂ is taken as no richer than at 1000 K and 1 bar, and all else is at 0 K. With the Fermi level less than 5.38 eV above the valence-band top its energy is below zero, so it would form until it had pushed the Fermi level back.", "The size correction reaches 1.8 eV, so the energy at a charge of +3 is less sure. The charge +1 is stable by only 0.09 eV, which is within this method's error, so it may not be stable at all. Each charge's spin was chosen at a k-point that splits degenerate levels, and in PBEsol unless another came close there, so a higher one may be the true one. Only its likeliest places were calculated, so a lower one may have been missed. Only the nearest neighbours are listed, so longer bonds may be left out. HSE06 often makes so wide a gap too narrow, by a few tenths of an eV or, in the widest, by over 2 eV, so levels may lie further from one edge or both than is given, and one just inside the true gap may be missed. The edges' error also passes into the formation energies of charged states, and of those with a shallow or localised carrier.", "At one or more charges, the potentials at the distant atoms, on which the correction for the supercell's size is aligned, disagree among themselves. So that correction is unusually uncertain there, and the values that it's likeliest to spoil aren't given."]}, "run_times": {"this_property": ["Our DFT code, r²SCAN single point (11 atoms, 80 k-points): 13 s on 4 vCPUs (Intel Xeon).", "Our DFT code, HSE06 single point with band energies (11 atoms, 45 k-points, bands at 3 k-points): 24 s on 16 vCPUs (AMD EPYC).", "Our DFT code, r²SCAN single point with band energies (11 atoms, 175 k-points, bands at 4 k-points): 20 s on 4 vCPUs (Intel Xeon).", "Our DFT code, r²SCAN DFPT Γ-point phonons, permittivity and Born charges with their ground state (11 atoms, 80 k-points, further k-points of its own for the field's response): 18 s on 16 vCPUs (AMD EPYC).", "pydefect, finite-size charge corrections, 19 runs: 2 to 3 s each on 4 vCPUs (AMD EPYC), summing to 41 s.", "Our DFT code, r²SCAN single point, 6 runs (1 k-point): from 19 s (67 atoms, charged cell) to 58 s (67 atoms, spin-polarised) on 4 vCPUs (Intel Xeon), summing to 3.7 min.", "Its runs, timed or not, include those on the perfect crystal, and any on an element, but not those behind its hull of competing phases."]}}